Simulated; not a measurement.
{"formula": "La4RhO7", "space_group": "C2/m", "property": "lattice thermal conductivity", "of": {"temperature_K": 600}, "method": {"name": "the phonons' Boltzmann equation by relaxation times, with three-phonon and isotope scattering but none by electrons or spins, and wave-like tunnelling between branches, on forces from r²SCAN", "program": "The DFT code and phono3py 4.13, with our own scripts for the force constants", "known_error": "In our tests near 300 K, some in PBEsol, crystals that were too anharmonic for this method or had imaginary modes came out at 0.3 to 4 times the measured value."}, "notes": ["The crystal is taken as perfectly ordered, and any mixing of its elements on one kind of site, as in a solid solution, would usually lower the conductivity, and greatly if their masses differ widely.", "An element's sites are numbered in the order in which the structure lists them.", "The supercells' electrons are smeared by 0.2 eV, which weakens any anomaly that comes from the Fermi surface.", "Wavevectors q are in the reciprocal axes of the conventional cell.", "The remaining notes are on the crystal's structure and ground state.", "Without a U, r²SCAN can turn an insulating oxide or halide with moments into a metal.", "r²SCAN can give a metal moments that are too large, or that the real one lacks, and can choose the wrong order."], "caution": "Some of these results are doubtful; see the notes after them.", "values": {"conductivity_W_per_m_K": null}, "structure": {"cell": {"a": 13.571, "b": 3.972, "c": 9.44, "beta": 133.15}, "sites": [["La", "4i", 0.2504, 0, 0.841], ["La", "4i", 0.4162, 0, 0.6142], ["Rh", "2a", 0, 0, 0], ["O", "2b", 0, 0.5, 0], ["O", "4i", 0.0896, 0, 0.8932], ["O", "4i", 0.2047, 0, 0.5564], ["O", "4i", 0.3717, 0, 0.3081]], "relaxed_in": "r²SCAN", "starting_structure": "a calculated one from the Alexandria database"}, "ground_state": {"method": "r²SCAN", "program": "dft", "energy_above_hull_meV_per_atom": 31, "magnetic_order": "ferromagnetic", "kind_of_order_is_decided_in_this_method": false}, "notes_on_the_results": {"notes": ["The conductivity isn't settled, since the fitted force constants give imaginary phonons, among them one of 23i cm⁻¹ at q = (0, 1/2, 1/2) (in the Brillouin zone of C2/m), with 90% of its kinetic energy on O (60% on O1 and 22% on O2) and 10% on La, so the crystal may be unstable at 0 K in this method, though the error from the fit or the k-points can be as large in a soft mode.", "With the imaginary modes simply left out, phono3py gives 1.3 W/(m K) at 600 K, as a mean over directions, with principal values from 0.74 to 1.7. That is by relaxation times and tunnelling, and without four-phonon scattering. It may be far off, and counts as no value. In our test in DFT, five real crystals with modes of up to 110i cm⁻¹ came out at 0.3 to 1.9 times their measured conductivities.", "The forces are those of the ferromagnetic state that was calculated, at 0 K. Heat that the spins carry is left out, and so is their scattering of phonons. That scattering would lower the lattice's part, above all where the spins are disordered. In r²SCAN the crystal has no gap, or one of under 0.1 eV. Heat that electrons carry, which is most of a good metal's, is left out, and so is their scattering of phonons. In our test, InAs, InSb and black phosphorus, whose calculated gaps are under 0.1 eV, came within 13% of their measured conductivities. Cu, TiC and θ-TaN came within 15% of the lattice's part in published calculations that have that scattering, but W was 4 times as high. Al was about 2 to 3.5 times as high as published even without it. TiN, HfN, TaC and NbC, which were checked for their high values, were 4 to 9 times as high as published lattice parts.", "A separate calculation of its harmonic spectrum, by frozen waves, found no imaginary mode at its own wavevectors.", "The remaining notes are on the crystal's structure and ground state.", "The magnetic order is undecided, since the lowest states are too close to rank with confidence.", "The ground state leaves out spin–orbit coupling, which is strong on Rh, and can change or remove the moments, and with them the order and any gap."]}, "run_times": {"this_property": ["Drawing of randomly displaced supercells: 2 s on 4 vCPUs (AMD EPYC).", "r²SCAN single point, 122 runs (spin-polarised): from 22 s (36 atoms, 3×3×3 k-mesh) to 3.0 min (60 atoms, 48 k-points) on 16 vCPUs, summing to 2.0 h.", "phono3py, harmonic phonons, after a fit of force constants to given forces (12 atoms, 750 q-points): 74 s on 16 vCPUs (AMD EPYC).", "phono3py, phonon Boltzmann transport by relaxation times with three-phonon scattering, after a fit of force constants to given forces (12 atoms, 750 q-points): 3.5 min on 16 vCPUs (AMD EPYC).", "Together these used 33 vCPU-hours."]}}